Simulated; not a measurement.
{"formula": "Y2CoPdO6", "space_group": "P2_1/c", "property": "orbital make-up of the electronic states", "method": {"name": "r²SCAN+U (U = 2.3 eV on Co), with Löwdin's projections of the states", "program": "our DFT code", "known_error": "In our tests on eleven compounds of Cr to Ni, VASP's U, which acts on other orbitals than our DFT code's, gave the d states 1 to 9 points more of the valence edge, in one made the lowest empty state another band's, and moved the d states' centre up by up to 0.4 eV and the anion's p down by up to 0.6 in the five where those were compared, while another choice of orbitals often changes a share by 10 to 60% of itself."}, "notes": ["Our DFT code projects the states on free atoms' orbitals, made orthogonal by Löwdin's method, and our own script averages over energy, so counts and shares are approximate.", "A shell's centre is the mean energy of the middle 80% of its filled states, over all its element's atoms, and its marks are the means around their 10% and 90% points. Its count includes its share of the bonds, so a formally empty shell has one too.", "What a shell has below the lowest energy that is counted, as in the 2s bands of N, O and F, is left out, so its count can be short.", "Energies are from the valence-band top, and states are counted down to −12 eV. A shell may have gaps between its marks, so its centre is a mean and needn't be a level. Weight in a distant band can pull a mark far out, and the centre too.", "The U lowers the filled states of the shell that it acts on and raises the empty ones, so these figures depend on its size.", "The shares of the highest filled and the lowest empty state are means over any states that are degenerate with them. Those within 0.3 eV can differ, since a flatter band nearby can outweigh that state.", "The rest of the states lies in shells that aren't named, such as most elements' outer s, or in no orbital, as between the atoms. Most metals' empty p shells aren't projected on, so their neighbours' counts and shares take in part of that weight.", "The d shell of Y is wide enough to take in part of the neighbours' states, so its weight in the filled states can be too high.", "The remaining notes are on the crystal's structure and ground state.", "In our tests on oxides, the gap in r²SCAN with a U missed measured ones by 0.5 eV on average, and was about as often too wide as too narrow.", "r²SCAN+U can choose the wrong magnetic order, or give one to a crystal that really has none."], "caution": "The crystal's structure or ground state is in some doubt; see the notes after the results.", "values": {"filled_shells": {"Y 4d": {"electrons_per_atom": 1.2, "centre_eV": -3.5, "lower_mark_eV": -5.7, "upper_mark_eV": -1.3}, "Co 3d": {"electrons_per_atom": 7.1, "centre_eV": -2.76, "lower_mark_eV": -5.5, "upper_mark_eV": -0.3}, "Pd 4d": {"electrons_per_atom": 7.9, "centre_eV": -3.88, "lower_mark_eV": -6.0, "upper_mark_eV": -0.8}, "O 2p": {"electrons_per_atom": 5.0, "centre_eV": -2.99, "lower_mark_eV": -5.6, "upper_mark_eV": -0.9}}, "shares_within_0.3_eV_of_the_valence_band_top_percent": {"O 2p": 46, "Co 3d": 40, "Pd 4d": 9, "Y 4d": 2, "the rest": 3}, "shares_within_0.3_eV_of_the_conduction_band_bottom_percent": {"O 2p": 42, "Pd 4d": 41, "Co 3d": 4, "Y 4d": 4, "the rest": 9}, "shares_of_the_highest_filled_state_percent": {"Co 3d": 54, "O 2p": 40, "Pd 4d": 3, "Y 4d": 1, "the rest": 2}, "shares_of_the_lowest_empty_state_percent": {"Pd 4d": 41, "O 2p": 39, "Y 4d": 5, "Co 3d": 3, "the rest": 11}}, "structure": {"cell": {"a": 5.271, "b": 5.704, "c": 9.243, "beta": 124.73}, "sites": [["Y", "4e", 0.2263, 0.0761, 0.7499], ["Co", "2a", 0, 0, 0], ["Pd", "2d", 0.5, 0, 0.5], ["O", "4e", 0.1296, 0.1893, 0.4418], ["O", "4e", 0.2563, 0.6976, 0.4392], ["O", "4e", 0.3711, 0.0459, 0.251]], "relaxed_in": "r²SCAN+U (U = 2.3 eV on Co)", "starting_structure": "a calculated one from the Alexandria database"}, "ground_state": {"method": "r²SCAN+U", "program": "our DFT code", "energy_above_hull_meV_per_atom": 21, "magnetic_order": "antiferromagnetic"}, "notes_on_the_results": {"notes": ["The remaining notes are on the crystal's structure and ground state.", "The electrons with a U may settle in several states, and this is the lowest that a search found in this cell."]}, "run_times": {"this_property": ["Our DFT code, r²SCAN+U single point with density of states (40 atoms, 60 k-points, 480-point k-mesh for the density of states, spin-polarised): 5.8 min on 16 vCPUs (AMD EPYC)."]}}